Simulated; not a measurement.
{"formula": "Sr2Cu2ZrSe5", "space_group": "C2/m", "property": "lattice thermal conductivity", "of": {"temperature_K": 600}, "method": {"name": "the phonons' Boltzmann equation with three-phonon, four-phonon and isotope scattering, and wave-like tunnelling between branches, on forces from r²SCAN", "program": "The DFT code, phono3py 4.13 and FourPhonon 1.3, with our own scripts for the force constants", "known_error": "In our tests near 300 K, some in PBEsol, crystals that were too anharmonic for this method or had imaginary modes came out at 0.3 to 4 times the measured value."}, "notes": ["The crystal is taken as perfectly ordered, and any mixing of its elements on one kind of site, as in a solid solution, would usually lower the conductivity, and greatly if their masses differ widely.", "An element's sites are numbered in the order in which the structure lists them.", "Wavevectors q are in the reciprocal axes of the conventional cell.", "The remaining notes are on the crystal's structure and ground state.", "r²SCAN puts Cu's and Ag's filled d levels too high, so such a compound's gap is typically 0.6 to 1.1 eV too narrow, and can close."], "caution": "Some of these results are doubtful; see the notes after them.", "structure": {"cell": {"a": 13.59, "b": 4.043, "c": 9.511, "beta": 116.08}, "sites": [["Sr", "4i", 0.1717, 0, 0.7013], ["Cu", "4i", 0.4467, 0, 0.7157], ["Zr", "2a", 0, 0, 0], ["Se", "2d", 0, 0.5, 0.5], ["Se", "4i", 0.1555, 0, 0.3023], ["Se", "4i", 0.3809, 0, 0.0545]], "relaxed_in": "r²SCAN", "starting_structure": "a calculated one, made by putting other elements into a structure from the Materials Project or the Crystallography Open Database and relaxing it with the learned potential PET-OMat"}, "values": {"conductivity_W_per_m_K": null}, "ground_state": {"method": "r²SCAN", "program": "dft", "energy_above_hull_meV_per_atom": 7, "magnetic_order": "none"}, "notes_on_the_results": {"notes": ["The conductivity isn't settled, since in displacements as large as thermal motion's at 600 K the cubic forces are 32.9% of the harmonic ones, and we trust force constants of the lattice at rest only up to 30%. The fitted force constants give no imaginary phonon.", "Its phonons' widths are on average 11.9% of their frequencies, where we trust this perturbation theory only up to 8%. The solution itself came to 0.66 W/(m K), as a mean over directions. That and the figures below may be far off, and count as no values. In our tests, crystals that were too anharmonic mostly came out at 0.4 to 0.9 times their measured conductivities, but CuI at 4 times. The force constants were fitted to the forces in 142 randomly displaced supercells, without the long-range forces of Born charges, for which the crystal's gap in r²SCAN is too narrow.", "By direction, the solution came to 0.50 W/(m K) along a, 1.04 along b and 0.40 along c, and its principal values are 0.40, 0.53 and 1.04. The lowest lies 3° from c.", "The heat capacity is 1.75 MJ/(m³ K). In displacements as large as classical thermal motion's, the cubic forces are 33% of the harmonic ones. The strongest bonds set that figure, which says little of a loosely held atom. Over all the modes, most of which carry little heat, the phonons' widths are on average 11.9% of their frequencies. Four-phonon collisions make 27% of the scattering of those that carry the heat.", "Half of the heat is carried by phonons below 41 cm⁻¹, and nine tenths below 108, in a spectrum that reaches 227. Half is carried by free paths of over 3.2 nm, in modes that hold 1.3% of the heat capacity. Half is carried by phonons that are faster than 1.9 km/s, and half by those that live longer than 1.7 ps. These medians follow whichever modes still carry the heat, so more scattering can raise them. Those figures are of the mean over directions. In the worst one, half of the heat is carried by modes that hold 0.24% of the heat capacity, and the carriers' velocities have a median component that way of 1.3 km/s, and their lifetimes a median of 3.6 ps. In the best, those are 2.0%, 1.5 km/s and 1.3 ps.", "By frequency, in steps of 20 cm⁻¹ from zero, the shares of the heat are 18, 30, 17, 15, 8, 4, 2 and 3%, with 3% above 160. By branch, counted from the lowest at each wavevector, the first 6 carry 18, 23, 19, 5, 6 and 5%, and the other 24 together 25%.", "These are the 8 modes with the largest shares of the heat on this mesh of 1,050 wavevectors, each with its number of equivalent wavevectors, its frequency, speed and lifetime, and their joint share: branch 3 at q = (1/5, 0, −1/7), ×2, 23 cm⁻¹, 3.8 km/s, 9.1 ps, 2.1%; branch 2 at q = (1/5, 1/15, −1/7), ×4, 20 cm⁻¹, 2.4 km/s, 13 ps, 1.9%; branch 3 at q = (0, 1/15, 0), ×2, 25 cm⁻¹, 4.4 km/s, 5.9 ps, 1.9%; branch 3 at q = (1/5, 0, 0), ×2, 21 cm⁻¹, 3.7 km/s, 9.2 ps, 1.9%; branch 2 at q = (0, 1/15, 0), ×2, 14 cm⁻¹, 2.6 km/s, 16 ps, 1.8%; branch 2 at q = (1/5, 1/15, 0), ×4, 19 cm⁻¹, 2.3 km/s, 11 ps, 1.6%; branch 3 at q = (0, 1/15, 1/7), ×4, 30 cm⁻¹, 4.0 km/s, 3.6 ps, 1.6%; branch 1 at q = (1/5, 1/15, −1/7), ×4, 16 cm⁻¹, 2.1 km/s, 11 ps, 1.4%. The modes nearest Γ also stand for the longer waves that the mesh misses, so their shares, and those of the lowest frequencies, depend on the mesh. The four-phonon rates are sampled at random, so the lifetime and share of a mode that is scattered mostly that way can be far off.", "It would be 27% higher without four-phonon scattering, the same with one isotope of each element, and 1% lower by relaxation times, which treat every collision as resisting the flow. Tunnelling between modes gives 40% of it, or 0.26 W/(m K), which is left out of the shares of the heat above. Our own correction for the longest sound waves, which phono3py's mesh samples poorly, gives 7% of the conductivity. In grains of 100 nm, whose walls scatter every phonon, it is 0.62 W/(m K), or 94% as much. That includes 0.26 W/(m K) of tunnelling, which was calculated again with the walls' scattering added to the modes' widths. Of the heat in those grains, tunnelling aside, half is carried below 47 cm⁻¹ and nine tenths below 111, and the lowest three branches carry 55%. With tunnelling, the conductivity within such a grain is 0.46 W/(m K) along a, 0.99 along b and 0.37 along c. Tunnelling isn't calculated again for the mean values without four-phonon scattering and with one isotope of each element, but is held at 0.26 W/(m K).", "By the fitted force constants, the lowest optical mode at Γ is 44 cm⁻¹, moving the atoms mostly along b, with 49% of its kinetic energy on Zr, 26% on Se (19% on Se3) and 21% on Cu; and the lowest mode of the waves that double the cell, at the zone-boundary point q = (1, 0, 0), is 33 cm⁻¹, moving the atoms mostly along b, with 37% of its kinetic energy on Cu, 35% on Se (22% on Se2 and 13% on Se1) and 26% on Sr. Under 40 cm⁻¹ the fit can be off by tens of cm⁻¹, and can hide a weak instability. A mode can be low because its atoms are heavy, so these shares needn't show which atom is held most loosely.", "At 600 K its phonons are strongly damped. Heat then also shifts their frequencies, which is left out, and can change the value by a third or more.", "A separate calculation of its harmonic spectrum, by frozen waves, found no imaginary mode at its own wavevectors."]}, "run_times": {"this_property": ["Drawing of randomly displaced supercells: 2 s on 4 vCPUs (AMD EPYC).", "r²SCAN single point, 146 runs: from 13 s (30 atoms, 3×3×3 k-mesh) to 68 s (50 atoms, 40 k-points) on 16 vCPUs, summing to 72 min.", "phono3py and FourPhonon, phonon Boltzmann transport with three-phonon scattering and randomly sampled four-phonon processes, after a fit of force constants to given forces (10 atoms, 1,050 three-phonon q-points): 8.3 min on 16 vCPUs (AMD EPYC).", "Together these used 21 vCPU-hours."]}}